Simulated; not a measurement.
{"formula": "CaYPd4Al2", "space_group": "P-6m2", "property": "plasma frequency and Fermi velocity", "method": {"name": "r²SCAN", "program": "The DFT code and BoltzTraP2 26.3.1", "known_error": "In our tests on 28 metals, its plasma frequencies missed the measured ones by 13% in the median and were mostly too high, most of all in the magnets Fe and FeSn, at 1.7 and 2.6 times the measured."}, "notes": ["BoltzTraP2 interpolated the bands from 108 irreducible k-points. The sums over the Fermi surface are at 300 K, without spin–orbit coupling. The plasma frequency is Drude's, unscreened. All electrons are taken to have one mean free path λ, which isn't calculated. Correlations that make electrons heavier are left out."], "values": {"plasma_frequency_eV": 5.25, "rms_fermi_velocity_1e5_m_per_s": 6.32, "resistivity_times_mean_free_path_1e-16_ohm_m2": 12.3, "lowest_plasma_frequency_eV": 4.2, "highest_plasma_frequency_eV": 5.7, "resistivity_times_mean_free_path_along_best_axis_1e-16_ohm_m2": 10.5, "resistivity_times_mean_free_path_along_worst_axis_1e-16_ohm_m2": 18.3}, "structure": {"cell": {"a": 4.332, "c": 9.39}, "sites": [["Ca", "1a", 0, 0, 0], ["Y", "1d", "1/3", "2/3", 0.5], ["Pd", "2g", 0, 0, 0.3296], ["Pd", "2h", "1/3", "2/3", 0.1854], ["Al", "2i", "2/3", "1/3", 0.254]], "relaxed_in": "r²SCAN", "starting_structure": "a calculated one from the Open Quantum Materials Database"}, "ground_state": {"method": "r²SCAN", "program": "dft", "energy_above_hull_meV_per_atom": 31, "magnetic_order": "none"}, "notes_on_the_results": {"notes": ["The plasma frequency is 5.70 eV in the ab plane and 4.20 along c, with a root mean square of 5.25. On their own k-mesh, these sums have 0.50 states per eV and atom at the Fermi level.", "The resistivity times λ is 10.5 × 10⁻¹⁶ Ω m² in the ab plane and 18.3 along c, with a harmonic mean of 12.3."]}, "run_times": {"this_property": ["r²SCAN single point with band energies, 2 runs (8 atoms, 405 k-points): 19 s (bands at 48 k-points) and 26 s (bands at 108 k-points) on 4 vCPUs (AMD EPYC).", "r²SCAN single point with band energies (8 atoms, 405 k-points, bands at 320 k-points): 15 s on 16 vCPUs (AMD EPYC).", "BoltzTraP2, band interpolation and Boltzmann transport, 2 runs (8 atoms, 5 bands): 11 s (48 irreducible k-points) and 16 s (108 irreducible k-points) on 4 vCPUs (Intel Xeon).", "Together these used 8.8 vCPU-minutes."]}}